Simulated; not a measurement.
{"formula": "LaSb0.756P0.244", "space_group": "Fm-3m", "property": "random alloy", "of": {"alloy": "LaSb1-xPx", "x": 0.244}, "method": {"name": "r²SCAN+rVV10 on a special quasirandom cell of 90 atoms, at 0 K and without the entropy of mixing; the gap is HSE06's without spin–orbit coupling, self-consistent on one k-point, plus what a dense mesh adds in the end members, and with degenerate band edges averaged", "program": "The DFT code, and icet 4.0 for the arrangement", "known_error": "In our tests HSE06 closed several narrow gaps, of up to 0.3 eV, and an optical one of 0.75 eV. A zero can also be false where the real crystal has a lower symmetry."}, "notes": ["The distances are means over each shared site's 6 nearest atoms."], "structure": {"cell": {"a": 6.416}, "sites": [["La", "4a", 0, 0, 0], [{"Sb": 0.756, "P": 0.244}, "4b", 0.5, 0.5, 0.5]], "relaxed_in": "r²SCAN+rVV10", "starting_structure": "one between the relaxed LaSb and LaP, both begun in the structure of LaSb, which is a measured one from the Crystallography Open Database"}, "values": {"band_gap_eV": 0, "band_gap_with_spin_orbit_eV": null, "bowing_at_this_x_eV": null, "end_members_gaps_in_this_structure_eV": {"LaP": 0.12}, "mixing_energy_meV_per_atom": 32.3, "interaction_parameter_eV_per_shared_site": 0.35, "formation_energy_eV_per_atom": -1.56, "density_g_per_cm3": 6.0, "volume_Å3_per_atom": 33.01, "volume_above_vegards_law_percent": 0.1, "mean_nearest_neighbour_distances_Å": {"La–Sb": 3.24, "La–P": 3.11}}, "ground_state": {"method": "r²SCAN+rVV10", "program": "dft", "energy_above_hull_meV_per_atom": 32}, "notes_on_the_results": {"notes": ["The gap with spin–orbit coupling has no value, since the coupling may have inverted r²SCAN+rVV10's bands, whose gap is 0.00 eV without it. Taken as it stands, the coupling's change of −0.05 eV would give −0.34 eV.", "The bowing has no value, since LaSb has no gap in this structure.", "The structure is the supercell's average, in LaSb's symmetry, and the atoms lie up to 0.22 Å from its sites. A learned potential took the relaxation's first steps, and DFT finished it.", "The formation energy is relative to double hcp La, black P (measured enthalpies usually start from red P or else from white P, which lies higher) and rhombohedral Sb."]}, "run_times": {"this_property": ["r²SCAN+rVV10 single point, 4 runs (2 atoms): from 2 s (9×9×9 k-mesh, light settings) to 5 s (9×9×9 k-mesh, spin-polarised, light settings) on 4 vCPUs (AMD EPYC), summing to 13 s.", "r²SCAN+rVV10 relaxation, 2 runs (2 atoms): 4 s (15×15×15 k-mesh, 2 steps) and 5 s (11×11×11 k-mesh, 4 steps) on 4 vCPUs (AMD EPYC).", "r²SCAN+rVV10 single point with band energies, 3 runs (2 atoms, 9×9×9 k-mesh): from 3 s (bands at 108 k-points) to 4 s (bands at 332 k-points) on 4 vCPUs (AMD EPYC), summing to 10 s.", "r²SCAN+rVV10 single point with density of states (2 atoms, 2,000 k-points): 3 s on 4 vCPUs (AMD EPYC).", "r²SCAN+rVV10+SOC single point with density of states (2 atoms, 2,000 k-points): 4 s on 16 vCPUs (AMD EPYC).", "r²SCAN+rVV10+SOC single point with band energies (2 atoms, 2,000 k-points, bands at 8 k-points): 6 s on 4 vCPUs (AMD EPYC).", "The learned potential PET-MAD, first guess at the structure, which DFT may not use (2 atoms): 13 s on 4 vCPUs (AMD EPYC).", "r²SCAN+rVV10 single point, 6 runs (2 atoms): from 4 s (1,024 k-points, light settings) to 10 s (360 k-points) on 4 vCPUs, summing to 37 s.", "r²SCAN+rVV10 relaxation, 2 runs (2 atoms): 8 s (12×12×12 k-mesh, 4 steps) and 11 s (16×16×16 k-mesh, 3 steps) on 4 vCPUs (AMD EPYC).", "r²SCAN+rVV10 relaxation (90 atoms, 2×2×2 k-mesh, 5 steps): 3.5 min on 16 vCPUs (AMD EPYC).", "r²SCAN+rVV10 single point with band energies, 4 runs (2 atoms): from 3 s (9×9×9 k-mesh, bands at 132 k-points) to 8 s (9×9×9 k-mesh, bands at 413 k-points) on 4 vCPUs, summing to 21 s.", "r²SCAN+rVV10 single point with band energies (90 atoms, 1 k-point, bands at 4 k-points): 49 s on 16 vCPUs (AMD EPYC).", "The learned potential PET-MAD, relaxations of the shaken end members, with the choice of their supercell (90 atoms): 35 s on 4 vCPUs (AMD EPYC).", "HSE06 single point with band energies, 3 runs (2 atoms, bands at 2 k-points): from 8 s (7×7×7 k-mesh) to 11 s (6×6×6 k-mesh) on 16 vCPUs (AMD EPYC), summing to 28 s.", "icet and the learned potential PET-MAD, search for a special quasirandom structure, and its relaxation to start DFT from (90 atoms): 42 s on 4 vCPUs (AMD EPYC).", "r²SCAN+rVV10+SOC single point with band energies (2 atoms, 45 k-points, bands at 2 k-points): 8 s on 4 vCPUs (AMD EPYC).", "r²SCAN+rVV10+SOC single point with band energies (90 atoms, 1 k-point, bands at 2 k-points): 3.7 min on 16 vCPUs (AMD EPYC).", "HSE06 single point with unfolded bands (90 atoms, 1 k-point, bands at 2 k-points): 48 min on 32 vCPUs (AMD EPYC).", "Together these used 28 vCPU-hours.", "Of these, the runs added for a random alloy's supercell (methods run: r²SCAN+rVV10, a learned potential, HSE06, r²SCAN+rVV10+SOC) used 28 vCPU-hours.", "A calculation may also rest on runs that weren't added for it.", "Its runs, timed or not, include those on its pure end members."]}}